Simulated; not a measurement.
{"formula": "BaPt5Ge2", "space_group": "Immm", "property": "relaxed structure and formation energy", "method": {"name": "r²SCAN", "program": "our DFT code", "known_error": "On alloys and other crystals with few anions or none in our tests, it missed measured formation enthalpies by 0.05 eV per atom and volumes by 1.5% on average. Its competing phases and elements may have used one too. Put on one zero, their energies agreed within 0.13 meV per atom in nine of ten, but about one magnetic run in fifty ended in another state."}, "notes": ["A learned potential took the relaxation's first steps, and DFT finished it. No distortion of lower symmetry was looked for, except any that an order of spins or orbitals brings, so the crystal may be unstable against one.", "The values with spin–orbit coupling rest on a further run, with no atom moved. All the others leave it out. In our tests on six compounds, our DFT code and VASP differed by 0.01 eV per atom on average in the coupling's effect on the formation energy.", "The hull is built from a list of measured and predicted phases of these elements, in the same method. Most of those were relaxed by a learned potential and then loosely by DFT, which in a few left the potential's cell as it was.", "In our tests the cohesive energies of 22 transition metals missed by 0.4 eV per atom on average, and a compound carries its elements' errors in proportion.", "The states at the Fermi level are averaged over about 0.1 eV.", "A label such as Pt1 counts that element's sites, in the structure's order.", "The formation energy is relative to bcc Ba, fcc Pt and diamond Ge.", "Our list of phases has no other structure of this formula, so none was compared."], "values": {"formation_energy_eV_per_atom": -0.625, "energy_above_hull_meV_per_atom": 29, "cohesive_energy_eV_per_atom": 5.4, "band_gap_eV": 0.0, "states_at_fermi_level_per_eV_per_atom": 0.33, "unenhanced_sommerfeld_coefficient_mJ_per_K2_per_mol_of_atoms": 0.79, "density_g_per_cm3": 14.21, "volume_Å3_per_atom": 18.38, "magnetic_order": "none", "formation_energy_with_spin_orbit_eV_per_atom": -0.589, "band_gap_with_spin_orbit_eV": 0.0, "states_at_fermi_level_with_spin_orbit_per_eV_per_atom": 0.34, "dimensions_of_bonding": 3, "is_polar": false, "nearest_neighbours_Å": {"Pt–Ge": 2.45, "Ba–Ge": 3.27}, "neighbours": {"Ba": "4 Ge at 3.27 Å and 10 Pt (8 at 3.37 and 2 at 3.62 Å)", "Pt1": "2 Ge at 2.45 Å (180° apart), 8 Pt at 2.89 Å and 2 Ba at 3.62 Å", "Pt2": "3 Ge (1 at 2.46 and 2 at 2.63 Å), 6 Pt at 2.78 to 3.04 Å and 2 Ba at 3.37 Å", "Ge": "7 Pt (1 at 2.45, 2 at 2.46 and 4 at 2.63 Å) and 2 Ba at 3.27 Å"}, "lowest_mixture_of_other_formulas": [{"formula": "BaPt5Ge3", "space_group": "Cmcm", "share_of_atoms": 0.75, "formation_energy_eV_per_atom": -0.684, "structure_is_from": "Alexandria"}, {"formula": "BaPt5", "space_group": "P6/mmm", "share_of_atoms": 0.25, "formation_energy_eV_per_atom": -0.566, "structure_is_from": "the Materials Project"}], "energy_above_that_mixture_meV_per_atom": 29}, "structure": {"cell": {"a": 4.049, "b": 7.23, "c": 10.042}, "sites": [["Ba", "2a", 0, 0, 0], ["Pt", "2d", 0.5, 0, 0.5], ["Pt", "8l", 0, 0.1921, 0.3487], ["Ge", "4j", 0.5, 0, 0.2558]], "relaxed_in": "r²SCAN", "before_relaxation": {"source": "a calculated one from the Open Quantum Materials Database", "space_group": "Immm", "cell": {"a": 4.082, "b": 7.304, "c": 10.112}, "sites": [["Ba", "2a", 0, 0, 0], ["Pt", "2d", 0.5, 0, 0.5], ["Pt", "8l", 0, 0.1921, 0.3495], ["Ge", "4j", 0.5, 0, 0.2551]]}}, "notes_on_the_results": {"notes": ["The relaxed crystal is itself among the listed phases, one from OQMD.", "No lower state came from starting with parallel spins."]}, "run_times": {"relaxation_and_ground_state": ["The learned potential PET-MAD, first guess at the structure, which DFT may not use (8 atoms): 12 s on 4 vCPUs (AMD EPYC).", "Our DFT code, r²SCAN single point, 5 runs (8 atoms): from 6 s (72 k-points, spin-polarised) to 26 s (576 k-points) on 4 vCPUs (Intel Xeon), summing to 66 s.", "Our DFT code, r²SCAN relaxation (8 atoms, 288 k-points, 6 steps): 31 s on 4 vCPUs (Intel Xeon Platinum 8488C).", "Our DFT code, r²SCAN single point with band energies (8 atoms, 288 k-points, bands at 244 k-points): 22 s on 4 vCPUs (AMD EPYC 9R45).", "Our DFT code, r²SCAN single point with density of states (8 atoms, 135 k-points, 1,080-point k-mesh for the density of states): 16 s on 4 vCPUs (Intel Xeon 6975P-C).", "Our DFT code, r²SCAN+SOC single point with density of states (8 atoms, 135 k-points, 1,080-point k-mesh for the density of states): 24 s on 16 vCPUs (AMD EPYC).", "Together these used 16 vCPU-minutes."]}}